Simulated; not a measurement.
{"formula": "K2AgPuCl8", "space_group": "P-1", "property": "electric field gradients and quadrupole couplings", "method": {"name": "r²SCAN+U (U = 1 eV on Pu)", "program": "dft", "known_error": "In our tests on 74 crystals, none a known magnet or with a U, 83 quadrupole couplings lay typically 10% from the measured ones, but small ones can be far off, and in four salts with nearly degenerate d orbitals Fe's Mössbauer splittings were mostly 1.6 to 3 times too large."}, "notes": ["The gradients are for atoms at rest. Vzz is the tensor's principal value of largest size. A coupling is the size of eQVzz/h, for the isotope's tabulated quadrupole moment Q (Stone, IAEA, INDC(NDS)-0833, 2021). A site's number counts its element's sites in the structure's order.", "Spin–orbit coupling is left out, which can move the gradients at and beside Pu. In our tests it moved some heavy elements' by next to nothing, and Bi's in Bi₂Se₃ by over half.", "The gradients are those of the magnetic state, whose order, uneven filling of the orbitals or slight distortion can give a site a gradient or an asymmetry that the structure's symmetry forbids. Where it makes a site's atoms differ, the largest is given. An NQR line leaves out the hyperfine field of that order, which would split it.", "The remaining notes are on the crystal's structure and ground state.", "r²SCAN+U can choose the wrong magnetic order, or give one to a crystal that really has none."], "caution": "The crystal's structure or ground state is in some doubt; see the notes after the results.", "structure": {"cell": {"a": 6.213, "b": 6.793, "c": 9.053, "alpha": 85.48, "beta": 89.25, "gamma": 83.52}, "sites": [["K", "2i", 0.3908, 0.5143, 0.751], ["Ag", "1a", 0, 0, 0], ["Pu", "1b", 0, 0, 0.5], ["Cl", "2i", 0.1137, 0.3025, 0.3404], ["Cl", "2i", 0.1736, 0.0944, 0.7533], ["Cl", "2i", 0.2625, 0.7158, 0.034], ["Cl", "2i", 0.3588, 0.7836, 0.4564]], "relaxed_in": "r²SCAN+U (U = 1 eV on Pu)", "starting_structure": "a calculated one from the Alexandria database"}, "values": {"sites": {"K": {"Vzz_1e21_V_per_m2": 1.3, "asymmetry": 0.38, "isotope": "39K", "quadrupole_coupling_size_MHz": 1.89, "highest_NQR_line_MHz": 0.967}, "Ag": {"Vzz_1e21_V_per_m2": -5.21, "asymmetry": 0.53}, "Pu": {"Vzz_1e21_V_per_m2": null}, "Cl1": {"Vzz_1e21_V_per_m2": 6.45, "asymmetry": 0.17, "Vzz_axis": "towards a neighbouring Pu", "isotope": "35Cl", "quadrupole_coupling_size_MHz": 12.7, "highest_NQR_line_MHz": 6.4}, "Cl2": {"Vzz_1e21_V_per_m2": 11.3, "asymmetry": 0.75, "Vzz_axis": "towards a neighbouring Ag", "isotope": "35Cl", "quadrupole_coupling_size_MHz": 22.3, "highest_NQR_line_MHz": 12.1}, "Cl3": {"Vzz_1e21_V_per_m2": 18.4, "asymmetry": 0.12, "Vzz_axis": "towards a neighbouring Ag", "isotope": "35Cl", "quadrupole_coupling_size_MHz": 36.3, "highest_NQR_line_MHz": 18.2}, "Cl4": {"Vzz_1e21_V_per_m2": 6.47, "asymmetry": 0.28, "Vzz_axis": "towards a neighbouring Pu", "isotope": "35Cl", "quadrupole_coupling_size_MHz": 12.8, "highest_NQR_line_MHz": 6.48}}}, "ground_state": {"method": "r²SCAN+U", "program": "dft", "energy_above_hull_meV_per_atom": 53, "magnetic_order": "antiferromagnetic"}, "notes_on_the_results": {"notes": ["In 10²¹ V/m², Vzz comes out as −36.3 (asymmetry 0.71) at Pu. That isn't given as a value, since the f shell may be partly filled, and this calculation can't be relied on for which of its orbitals are filled.", "By Löwdin's projections, Cl2's p orbital along the axis of Vzz holds 1.69 electrons, and the two across it 1.86 each on average; Cl3's p orbital along the axis of Vzz holds 1.68 electrons, and the two across it 1.97 each on average; Cl4's p orbital along the axis of Vzz holds 1.73 electrons, and the two across it 1.85 each on average. These counts move charge from anions to cations, so they compare only between sites with like neighbours, and to about 0.03 electron. In our tests such counts followed large changes of a gradient, but not always those of about 10%.", "The remaining notes are on the crystal's structure and ground state.", "The crystal's relaxation began in space group P2/m with 12 atoms in the primitive cell, and didn't keep that symmetry.", "The ground state's moments on plutonium are the spins alone, without the orbital moments that spin–orbit coupling brings. The real moments on plutonium, and their order, may be quite different, or they may vanish.", "The electrons with a U may settle in several states, and this is the lowest that a search found in this cell. An order of f orbitals can distort a crystal far more here than it really does.", "The crystal has moments on Ag, which has no U, and in our tests on such compounds the gap in r²SCAN+U was typically a third of HSE06's."]}, "run_times": {"this_property": ["r²SCAN+U single point with electric field gradients (24 atoms, 56 k-points, spin-polarised): 50 s on 16 vCPUs (AMD EPYC).", "r²SCAN+U single point (24 atoms, 56 k-points, spin-polarised): 47 s on 16 vCPUs (AMD EPYC).", "Together these used 26 vCPU-minutes."]}}